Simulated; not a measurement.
{"formula": "Li3Rh2Ga3", "space_group": "R3m", "property": "electric field gradients and quadrupole couplings", "method": {"name": "r²SCAN", "program": "dft", "known_error": "In our tests on 74 crystals, 83 quadrupole couplings of various elements lay typically 10% from the measured ones, and within 25% four times in five, though small ones can be far off."}, "notes": ["The gradients are for atoms at rest. Vzz is the tensor's principal value of largest size. A coupling is the size of eQVzz/h, for the isotope's tabulated quadrupole moment Q (Stone, IAEA, INDC(NDS)-0833, 2021). A site's number counts its element's sites in the structure's order."], "caution": "Some of these results are doubtful; see the notes after them.", "structure": {"cell": {"a": 4.231, "c": 20.81}, "sites": [["Li", "3a", 0, 0, 0], ["Li", "3a", 0, 0, 0.1289], ["Li", "3a", 0, 0, 0.5001], ["Rh", "3a", 0, 0, 0.2559], ["Rh", "3a", 0, 0, 0.7451], ["Ga", "3a", 0, 0, 0.3799], ["Ga", "3a", 0, 0, 0.6223], ["Ga", "3a", 0, 0, 0.8706]], "relaxed_in": "r²SCAN", "starting_structure": "a calculated one from the Alexandria database"}, "values": {"sites": {"Li1": {"Vzz_1e21_V_per_m2": -0.01}, "Li2": {"Vzz_1e21_V_per_m2": -0.03}, "Li3": {"Vzz_1e21_V_per_m2": 0.0}, "Rh1": {"Vzz_1e21_V_per_m2": 2.04, "asymmetry": 0.0}, "Rh2": {"Vzz_1e21_V_per_m2": -2.87, "asymmetry": 0.0}, "Ga1": {"Vzz_1e21_V_per_m2": 1.98, "asymmetry": 0.0, "Vzz_axis": "along c (along its bonds to Li and Rh)", "isotope": "69Ga", "quadrupole_coupling_size_MHz": 8.17, "highest_NQR_line_MHz": 4.08}, "Ga2": {"Vzz_1e21_V_per_m2": 1.55, "asymmetry": 0.0, "Vzz_axis": "along c (along its bonds to Li and Rh)", "isotope": "69Ga", "quadrupole_coupling_size_MHz": 6.41, "highest_NQR_line_MHz": 3.21}, "Ga3": {"Vzz_1e21_V_per_m2": -1.57, "asymmetry": 0.0, "Vzz_axis": "along c (along its bonds to Li and Rh)", "isotope": "69Ga", "quadrupole_coupling_size_MHz": 6.5, "highest_NQR_line_MHz": 3.25}}}, "ground_state": {"method": "r²SCAN", "program": "dft", "energy_above_hull_meV_per_atom": 0, "magnetic_order": "none"}, "notes_on_the_results": {"notes": ["By Löwdin's projections, Ga1's p orbital along the axis of Vzz holds 0.78 electrons, and the two across it 0.80 each on average; Ga2's p orbital along the axis of Vzz holds 0.76 electrons, and the two across it 0.77 each on average; Ga3's p orbital along the axis of Vzz holds 0.85 electrons, and the two across it 0.82 each on average. These counts move charge from anions to cations, so they compare only between sites with like neighbours, and to about 0.03 electron. In our tests an imbalance of under 0.2 electron followed the gradient poorly.", "At Li3, Vzz is under 0.005 in size, and is counted as zero.", "At Li1, Li2, Rh1 and Rh2, a coarser mesh of k-points may change the gradient by up to a quarter, or by 0.04 × 10²¹ V/m² where it is small.", "At Li1 the asymmetry comes out as 0.00, and 7Li's coupling and highest NQR line as 0.0084 and 0.0042 MHz. Only Vzz is given as a value, and it shows only that the gradient is near zero, since in a metal so small a one may be mostly the k-mesh's noise.", "At Li2 the asymmetry comes out as 0.00, and 7Li's coupling and highest NQR line as 0.028 and 0.014 MHz. Only Vzz is given as a value, and it shows only that the gradient is near zero, since in a metal so small a one may be mostly the k-mesh's noise."]}, "run_times": {"this_property": ["r²SCAN single point with electric field gradients (8 atoms, 4,000 k-points): 11 s on 16 vCPUs (AMD EPYC).", "r²SCAN single point with electric field gradients (8 atoms, 1,728 k-points): 43 s on 4 vCPUs (Intel Xeon).", "r²SCAN single point (8 atoms, 864 k-points): 23 s on 4 vCPUs (Intel Xeon).", "Together these used 7.3 vCPU-minutes."]}}